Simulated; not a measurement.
{"formula": "C16H8O8Th", "space_group": "C2/c", "property": "Bader charges", "method": {"name": "r²SCAN+rVV10, with Bader's analysis of the density", "program": "our DFT code", "known_error": "In our tests on over 100 crystals, our DFT code's and VASP's mean charges of an element differed by 0.01 e in the median, and by about 0.3 e at most, in perchlorates, where our DFT code's match a calculation with all the electrons."}, "notes": ["Sites are numbered by element in the order of the structure's list, and are given only where an element's atoms differ by 0.05 e or more.", "A Bader charge is not an oxidation state: in a salt it's usually smaller, and in an alloy it also counts how the atoms share the space.", "Our own script averages the atoms' charges, and gives any maximum of the density on a bond between two like atoms of a non-metal or metalloid to those atoms.", "The values leave out spin–orbit coupling.", "The remaining notes are on the crystal's structure and ground state.", "The gap in r²SCAN+rVV10 is typically 20 to 30% too narrow, by our tests."], "values": {"mean_charges_e": {"Th": 2.99, "H": 0.09, "C": 0.41, "O": -1.28}, "charges_of_unlike_sites_e": {"C1": -0.02, "C2": -0.02, "C3": 1.7, "C4": -0.03, "C5": -0.03, "C6": -0.02, "C7": 1.71, "C8": -0.02}, "mean_basin_volumes_Å3": {"Th": 16.8, "H": 6.3, "C": 9.9, "O": 15.2}}, "structure": {"cell": {"a": 11.655, "b": 17.941, "c": 9.182, "beta": 115.55}, "sites": [["Th", "4e", 0, 0.0203, 0.25], ["H", "8f", 0.0914, 0.4298, 0.0516], ["H", "8f", 0.1442, 0.4273, 0.5424], ["H", "8f", 0.1272, 0.1651, 0.7731], ["H", "8f", 0.2489, 0.2295, 0.2663], ["C", "8f", 0.0505, 0.4285, 0.1373], ["C", "8f", 0.0801, 0.4272, 0.4149], ["C", "8f", 0.1107, 0.1279, 0.0479], ["C", "8f", 0.1308, 0.431, 0.3021], ["C", "8f", 0.1816, 0.1914, 0.0221], ["C", "8f", 0.1813, 0.2025, 0.8714], ["C", "8f", 0.2306, 0.0551, 0.6404], ["C", "8f", 0.2502, 0.2391, 0.1507], ["O", "8f", 0.0645, 0.079, 0.938], ["O", "8f", 0.1001, 0.1245, 0.1782], ["O", "8f", 0.1587, 0.0689, 0.4942], ["O", "8f", 0.1928, 0.028, 0.739]], "relaxed_in": "r²SCAN+rVV10", "starting_structure": "a measured one from the Crystallography Open Database"}, "ground_state": {"method": "r²SCAN+rVV10", "program": "our DFT code", "energy_above_hull_meV_per_atom": 185, "magnetic_order": "none"}, "notes_on_the_results": {"notes": ["The basins leave out 20% of the cell, where the density is under 0.001 electrons per bohr³."]}, "run_times": {"this_property": ["Our DFT code, r²SCAN+rVV10 single point with Bader charges (66 atoms, 63 k-points): 60 s on 16 vCPUs (AMD EPYC)."]}}